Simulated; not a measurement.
{"series": "A molecule breaks one of a surface atom's bonds (the etchant: HI; the proton's relay: none; the surface: Si(100)-(2×1), with one H on each dimer atom; the site: 1; the atom's end groups at first: I; the kind of bond: one to the solid; the earlier steps' gas: HI)", "what_changes": "the number of earlier steps on that atom, and where an atom has unlike bonds the one that breaks", "about": "These values are gathered from the members' own records, and the series may have further members that aren't given here. A pair of members is compared in the methods that have both. The methods disagree on it if two put it in opposite orders, each by more than any stated margin, and it's otherwise too close to tell if one is within that margin. Signs are counted likewise. A percentage is null where the mean size is within the margin. Agreement between methods doesn't show that they're right.", "quantities": [{"quantity": "the barrier from the lowest earlier minimum on the surface to the saddle, in eV", "methods_and_checks": [{"for": ["0, (*Si)₂(*SiH)SiI, bond to *Si (a back bond)", "1, (*Si)₂SiI₂, bond to *Si (a back bond)"], "about": "Plane-wave PAW DFT on slabs in VASP 6.6.1, with no zero-point terms. A learned potential proposed the structures, r²SCAN+rVV10 converged them, and any other method is a single point on those. Where 17 saddles from the same search were set against experiments, mostly for small molecules on silicon and metals, r²SCAN+rVV10's energy from the gas was off by 0.38 eV on average (70% of their mean size), and too low in 16. Against seven measured activation energies of eliminations from silanes, halodisilanes and germanes in the gas, r²SCAN+rVV10 with zero-point terms was off by 0.18 eV on average (8%), and missed our mark on the changes between like reactions (0.28 eV off, or about 100% of their mean size). On those molecules ωB97M-V (7%) and CCSD(T) (5%) met our marks. The highest step of one atom's removal didn't predict the measured activation energies of eight whole etches of Si and SiO₂, and missed our mark. Three of those, all by halogens or their atoms, had a stage for which no path to a stable product was found, and the other five were off by 0.8 eV on average (about 80%). These checks, and any counts of repeated searches, are from calculations in our DFT code, another code. The quickest 26 of 28 steps that were searched afresh in both codes had the same sort of outcome, though in one a search found only a part of the path. Their r²SCAN+rVV10 barriers and other energies differed by a mean 0.018 eV (under 2%), and by at most 0.05 eV but for two reaction energies (0.13 and 0.28 eV), whose searches probably found different products. The other 2 weren't compared. RPBE has no dispersion term, so can put a state that dispersion binds, as it does a large adsorbed molecule, far too high. The methods' agreement is therefore also counted without it. A value “on a cluster” is a hybrid's on the slab, corrected to the named method on a cluster that is cut from it, and so isn't independent of that hybrid's."}, {"for": ["0, (*Si)₂(*SiH)SiI, bond to *SiH (a dimer bond)"], "about": "Plane-wave PAW DFT on slabs in VASP 6.6.1, with no zero-point terms. A learned potential proposed the structures, r²SCAN+rVV10 converged them, and any other method is a single point on those. Where 17 saddles from the same search were set against experiments, mostly for small molecules on silicon and metals, r²SCAN+rVV10's energy from the gas was off by 0.38 eV on average (70% of their mean size), and too low in 16. Against seven measured activation energies of eliminations from silanes, halodisilanes and germanes in the gas, r²SCAN+rVV10 with zero-point terms was off by 0.18 eV on average (8%), and missed our mark on the changes between like reactions (0.28 eV off, or about 100% of their mean size). On those molecules ωB97M-V (7%) and CCSD(T) (5%) met our marks. The highest step of one atom's removal didn't predict the measured activation energies of eight whole etches of Si and SiO₂, and missed our mark. Three of those, all by halogens or their atoms, had a stage for which no path to a stable product was found, and the other five were off by 0.8 eV on average (about 80%). These checks, and any counts of repeated searches, are from calculations in our DFT code, another code. The quickest 26 of 28 steps that were searched afresh in both codes had the same sort of outcome, though in one a search found only a part of the path. Their r²SCAN+rVV10 barriers and other energies differed by a mean 0.018 eV (under 2%), and by at most 0.05 eV but for two reaction energies (0.13 and 0.28 eV), whose searches probably found different products. The other 2 weren't compared. RPBE has no dispersion term, so can put a state that dispersion binds, as it does a large adsorbed molecule, far too high. The methods' agreement is therefore also counted without it."}], "members": [{"member": "0, (*Si)₂(*SiH)SiI, bond to *Si (a back bond)", "note": "Its own record lists a doubt. ", "r²SCAN+rVV10": 1.23, "HSE06-D3(BJ)": 1.23, "rev-vdW-DF2": 1.11, "RPBE": 1.69, "ωB97M-V on a cluster": 1.28}, {"member": "0, (*Si)₂(*SiH)SiI, bond to *SiH (a dimer bond)", "note": "No path was found."}, {"member": "1, (*Si)₂SiI₂, bond to *Si (a back bond)", "note": "Its own record lists a doubt.", "r²SCAN+rVV10": 1.27, "HSE06-D3(BJ)": 1.33, "rev-vdW-DF2": 1.15, "RPBE": 1.67, "ωB97M-V on a cluster": 1.44}], "agreement": {"margin": 0.03, "all methods but RPBE and ωB97M-V on a cluster": {"on_each_member's_sign": {"agree": 2, "disagree": 0}, "on_each_pair's_order": {"agree": 1, "disagree": 0}}, "all methods": {"on_each_member's_sign": {"agree": 2, "disagree": 0}, "on_each_pair's_order": {"agree": 0, "disagree": 0, "too_close_to_tell": 1}}, "HSE06-D3(BJ) against r²SCAN+rVV10": {"on_each_member's_sign": {"agree": 2, "disagree": 0}, "on_each_pair's_order": {"agree": 1, "disagree": 0}, "mean_difference": 0.03, "mean_absolute_difference_as_percent_of_the_mean_size": 2.4, "mean_absolute_difference_in_changes_between_members_as_percent_of_their_mean_size": 150.0}, "rev-vdW-DF2 against r²SCAN+rVV10": {"on_each_member's_sign": {"agree": 2, "disagree": 0}, "on_each_pair's_order": {"agree": 1, "disagree": 0}, "mean_difference": -0.12, "mean_absolute_difference_as_percent_of_the_mean_size": 9.6, "mean_absolute_difference_in_changes_between_members_as_percent_of_their_mean_size": 0.0}, "RPBE against r²SCAN+rVV10": {"on_each_member's_sign": {"agree": 2, "disagree": 0}, "on_each_pair's_order": {"agree": 0, "disagree": 0, "too_close_to_tell": 1}, "mean_difference": 0.43, "mean_absolute_difference_as_percent_of_the_mean_size": 34.4, "mean_absolute_difference_in_changes_between_members_as_percent_of_their_mean_size": 150.0}, "ωB97M-V on a cluster against r²SCAN+rVV10": {"on_each_member's_sign": {"agree": 2, "disagree": 0}, "on_each_pair's_order": {"agree": 1, "disagree": 0}, "mean_difference": 0.11, "mean_absolute_difference_as_percent_of_the_mean_size": 8.8, "mean_absolute_difference_in_changes_between_members_as_percent_of_their_mean_size": 300.0}}}, {"quantity": "the largest rise on the whole way from the reactants to the products, any desorption included, in eV", "methods_and_checks": [{"for": ["0, (*Si)₂(*SiH)SiI, bond to *Si (a back bond)", "1, (*Si)₂SiI₂, bond to *Si (a back bond)"], "about": "Plane-wave PAW DFT on slabs in VASP 6.6.1, with no zero-point terms. A learned potential proposed the structures, r²SCAN+rVV10 converged them, and any other method is a single point on those. Where 17 saddles from the same search were set against experiments, mostly for small molecules on silicon and metals, r²SCAN+rVV10's energy from the gas was off by 0.38 eV on average (70% of their mean size), and too low in 16. Against seven measured activation energies of eliminations from silanes, halodisilanes and germanes in the gas, r²SCAN+rVV10 with zero-point terms was off by 0.18 eV on average (8%), and missed our mark on the changes between like reactions (0.28 eV off, or about 100% of their mean size). On those molecules ωB97M-V (7%) and CCSD(T) (5%) met our marks. The highest step of one atom's removal didn't predict the measured activation energies of eight whole etches of Si and SiO₂, and missed our mark. Three of those, all by halogens or their atoms, had a stage for which no path to a stable product was found, and the other five were off by 0.8 eV on average (about 80%). These checks, and any counts of repeated searches, are from calculations in our DFT code, another code. The quickest 26 of 28 steps that were searched afresh in both codes had the same sort of outcome, though in one a search found only a part of the path. Their r²SCAN+rVV10 barriers and other energies differed by a mean 0.018 eV (under 2%), and by at most 0.05 eV but for two reaction energies (0.13 and 0.28 eV), whose searches probably found different products. The other 2 weren't compared. RPBE has no dispersion term, so can put a state that dispersion binds, as it does a large adsorbed molecule, far too high. The methods' agreement is therefore also counted without it. A value “on a cluster” is a hybrid's on the slab, corrected to the named method on a cluster that is cut from it, and so isn't independent of that hybrid's."}, {"for": ["0, (*Si)₂(*SiH)SiI, bond to *SiH (a dimer bond)"], "about": "Plane-wave PAW DFT on slabs in VASP 6.6.1, with no zero-point terms. A learned potential proposed the structures, r²SCAN+rVV10 converged them, and any other method is a single point on those. Where 17 saddles from the same search were set against experiments, mostly for small molecules on silicon and metals, r²SCAN+rVV10's energy from the gas was off by 0.38 eV on average (70% of their mean size), and too low in 16. Against seven measured activation energies of eliminations from silanes, halodisilanes and germanes in the gas, r²SCAN+rVV10 with zero-point terms was off by 0.18 eV on average (8%), and missed our mark on the changes between like reactions (0.28 eV off, or about 100% of their mean size). On those molecules ωB97M-V (7%) and CCSD(T) (5%) met our marks. The highest step of one atom's removal didn't predict the measured activation energies of eight whole etches of Si and SiO₂, and missed our mark. Three of those, all by halogens or their atoms, had a stage for which no path to a stable product was found, and the other five were off by 0.8 eV on average (about 80%). These checks, and any counts of repeated searches, are from calculations in our DFT code, another code. The quickest 26 of 28 steps that were searched afresh in both codes had the same sort of outcome, though in one a search found only a part of the path. Their r²SCAN+rVV10 barriers and other energies differed by a mean 0.018 eV (under 2%), and by at most 0.05 eV but for two reaction energies (0.13 and 0.28 eV), whose searches probably found different products. The other 2 weren't compared. RPBE has no dispersion term, so can put a state that dispersion binds, as it does a large adsorbed molecule, far too high. The methods' agreement is therefore also counted without it."}], "members": [{"member": "0, (*Si)₂(*SiH)SiI, bond to *Si (a back bond)", "note": "Its own record lists a doubt. ", "r²SCAN+rVV10": 1.23, "HSE06-D3(BJ)": 1.23, "rev-vdW-DF2": 1.11, "RPBE": 1.72, "ωB97M-V on a cluster": 1.28}, {"member": "0, (*Si)₂(*SiH)SiI, bond to *SiH (a dimer bond)", "note": "No path was found."}, {"member": "1, (*Si)₂SiI₂, bond to *Si (a back bond)", "note": "Its own record lists a doubt.", "r²SCAN+rVV10": 1.27, "HSE06-D3(BJ)": 1.33, "rev-vdW-DF2": 1.15, "RPBE": 1.7, "ωB97M-V on a cluster": 1.44}], "agreement": {"margin": 0.03, "all methods but RPBE and ωB97M-V on a cluster": {"on_each_member's_sign": {"agree": 2, "disagree": 0}, "on_each_pair's_order": {"agree": 1, "disagree": 0}}, "all methods": {"on_each_member's_sign": {"agree": 2, "disagree": 0}, "on_each_pair's_order": {"agree": 0, "disagree": 0, "too_close_to_tell": 1}}, "HSE06-D3(BJ) against r²SCAN+rVV10": {"on_each_member's_sign": {"agree": 2, "disagree": 0}, "on_each_pair's_order": {"agree": 1, "disagree": 0}, "mean_difference": 0.03, "mean_absolute_difference_as_percent_of_the_mean_size": 2.4, "mean_absolute_difference_in_changes_between_members_as_percent_of_their_mean_size": 150.0}, "rev-vdW-DF2 against r²SCAN+rVV10": {"on_each_member's_sign": {"agree": 2, "disagree": 0}, "on_each_pair's_order": {"agree": 1, "disagree": 0}, "mean_difference": -0.12, "mean_absolute_difference_as_percent_of_the_mean_size": 9.6, "mean_absolute_difference_in_changes_between_members_as_percent_of_their_mean_size": 0.0}, "RPBE against r²SCAN+rVV10": {"on_each_member's_sign": {"agree": 2, "disagree": 0}, "on_each_pair's_order": {"agree": 0, "disagree": 0, "too_close_to_tell": 1}, "mean_difference": 0.46, "mean_absolute_difference_as_percent_of_the_mean_size": 36.8, "mean_absolute_difference_in_changes_between_members_as_percent_of_their_mean_size": 150.0}, "ωB97M-V on a cluster against r²SCAN+rVV10": {"on_each_member's_sign": {"agree": 2, "disagree": 0}, "on_each_pair's_order": {"agree": 1, "disagree": 0}, "mean_difference": 0.11, "mean_absolute_difference_as_percent_of_the_mean_size": 8.8, "mean_absolute_difference_in_changes_between_members_as_percent_of_their_mean_size": 300.0}}}, {"quantity": "the saddle's energy from the gas, in eV", "methods_and_checks": [{"for": ["0, (*Si)₂(*SiH)SiI, bond to *Si (a back bond)", "1, (*Si)₂SiI₂, bond to *Si (a back bond)"], "about": "Plane-wave PAW DFT on slabs in VASP 6.6.1, with no zero-point terms. A learned potential proposed the structures, r²SCAN+rVV10 converged them, and any other method is a single point on those. Where 17 saddles from the same search were set against experiments, mostly for small molecules on silicon and metals, r²SCAN+rVV10's energy from the gas was off by 0.38 eV on average (70% of their mean size), and too low in 16. Against seven measured activation energies of eliminations from silanes, halodisilanes and germanes in the gas, r²SCAN+rVV10 with zero-point terms was off by 0.18 eV on average (8%), and missed our mark on the changes between like reactions (0.28 eV off, or about 100% of their mean size). On those molecules ωB97M-V (7%) and CCSD(T) (5%) met our marks. The highest step of one atom's removal didn't predict the measured activation energies of eight whole etches of Si and SiO₂, and missed our mark. Three of those, all by halogens or their atoms, had a stage for which no path to a stable product was found, and the other five were off by 0.8 eV on average (about 80%). These checks, and any counts of repeated searches, are from calculations in our DFT code, another code. The quickest 26 of 28 steps that were searched afresh in both codes had the same sort of outcome, though in one a search found only a part of the path. Their r²SCAN+rVV10 barriers and other energies differed by a mean 0.018 eV (under 2%), and by at most 0.05 eV but for two reaction energies (0.13 and 0.28 eV), whose searches probably found different products. The other 2 weren't compared. RPBE has no dispersion term, so can put a state that dispersion binds, as it does a large adsorbed molecule, far too high. The methods' agreement is therefore also counted without it. A value “on a cluster” is a hybrid's on the slab, corrected to the named method on a cluster that is cut from it, and so isn't independent of that hybrid's."}, {"for": ["0, (*Si)₂(*SiH)SiI, bond to *SiH (a dimer bond)"], "about": "Plane-wave PAW DFT on slabs in VASP 6.6.1, with no zero-point terms. A learned potential proposed the structures, r²SCAN+rVV10 converged them, and any other method is a single point on those. Where 17 saddles from the same search were set against experiments, mostly for small molecules on silicon and metals, r²SCAN+rVV10's energy from the gas was off by 0.38 eV on average (70% of their mean size), and too low in 16. Against seven measured activation energies of eliminations from silanes, halodisilanes and germanes in the gas, r²SCAN+rVV10 with zero-point terms was off by 0.18 eV on average (8%), and missed our mark on the changes between like reactions (0.28 eV off, or about 100% of their mean size). On those molecules ωB97M-V (7%) and CCSD(T) (5%) met our marks. The highest step of one atom's removal didn't predict the measured activation energies of eight whole etches of Si and SiO₂, and missed our mark. Three of those, all by halogens or their atoms, had a stage for which no path to a stable product was found, and the other five were off by 0.8 eV on average (about 80%). These checks, and any counts of repeated searches, are from calculations in our DFT code, another code. The quickest 26 of 28 steps that were searched afresh in both codes had the same sort of outcome, though in one a search found only a part of the path. Their r²SCAN+rVV10 barriers and other energies differed by a mean 0.018 eV (under 2%), and by at most 0.05 eV but for two reaction energies (0.13 and 0.28 eV), whose searches probably found different products. The other 2 weren't compared. RPBE has no dispersion term, so can put a state that dispersion binds, as it does a large adsorbed molecule, far too high. The methods' agreement is therefore also counted without it."}], "members": [{"member": "0, (*Si)₂(*SiH)SiI, bond to *Si (a back bond)", "note": "Its own record lists a doubt. ", "r²SCAN+rVV10": 1.06, "HSE06-D3(BJ)": 0.95, "rev-vdW-DF2": 0.9, "RPBE": 1.72, "ωB97M-V on a cluster": 1.07}, {"member": "0, (*Si)₂(*SiH)SiI, bond to *SiH (a dimer bond)", "note": "No path was found."}, {"member": "1, (*Si)₂SiI₂, bond to *Si (a back bond)", "note": "Its own record lists a doubt.", "r²SCAN+rVV10": 1.08, "HSE06-D3(BJ)": 1.03, "rev-vdW-DF2": 0.91, "RPBE": 1.7, "ωB97M-V on a cluster": 1.22}], "agreement": {"margin": 0.03, "all methods but RPBE and ωB97M-V on a cluster": {"on_each_member's_sign": {"agree": 2, "disagree": 0}, "on_each_pair's_order": {"agree": 0, "disagree": 0, "too_close_to_tell": 1}}, "all methods": {"on_each_member's_sign": {"agree": 2, "disagree": 0}, "on_each_pair's_order": {"agree": 0, "disagree": 0, "too_close_to_tell": 1}}, "HSE06-D3(BJ) against r²SCAN+rVV10": {"on_each_member's_sign": {"agree": 2, "disagree": 0}, "on_each_pair's_order": {"agree": 0, "disagree": 0, "too_close_to_tell": 1}, "mean_difference": -0.08, "mean_absolute_difference_as_percent_of_the_mean_size": 7.5, "mean_absolute_difference_in_changes_between_members_as_percent_of_their_mean_size": null}, "rev-vdW-DF2 against r²SCAN+rVV10": {"on_each_member's_sign": {"agree": 2, "disagree": 0}, "on_each_pair's_order": {"agree": 0, "disagree": 0, "too_close_to_tell": 1}, "mean_difference": -0.165, "mean_absolute_difference_as_percent_of_the_mean_size": 15.4, "mean_absolute_difference_in_changes_between_members_as_percent_of_their_mean_size": null}, "RPBE against r²SCAN+rVV10": {"on_each_member's_sign": {"agree": 2, "disagree": 0}, "on_each_pair's_order": {"agree": 0, "disagree": 0, "too_close_to_tell": 1}, "mean_difference": 0.64, "mean_absolute_difference_as_percent_of_the_mean_size": 59.8, "mean_absolute_difference_in_changes_between_members_as_percent_of_their_mean_size": null}, "ωB97M-V on a cluster against r²SCAN+rVV10": {"on_each_member's_sign": {"agree": 2, "disagree": 0}, "on_each_pair's_order": {"agree": 0, "disagree": 0, "too_close_to_tell": 1}, "mean_difference": 0.075, "mean_absolute_difference_as_percent_of_the_mean_size": 7.0, "mean_absolute_difference_in_changes_between_members_as_percent_of_their_mean_size": null}}}, {"quantity": "the adsorption energy, in eV", "methods_and_checks": ["Plane-wave PAW DFT on slabs in VASP 6.6.1, with no zero-point terms. A learned potential proposed the structures, r²SCAN+rVV10 converged them, and any other method is a single point on those. Where 17 saddles from the same search were set against experiments, mostly for small molecules on silicon and metals, r²SCAN+rVV10's energy from the gas was off by 0.38 eV on average (70% of their mean size), and too low in 16. Against seven measured activation energies of eliminations from silanes, halodisilanes and germanes in the gas, r²SCAN+rVV10 with zero-point terms was off by 0.18 eV on average (8%), and missed our mark on the changes between like reactions (0.28 eV off, or about 100% of their mean size). On those molecules ωB97M-V (7%) and CCSD(T) (5%) met our marks. The highest step of one atom's removal didn't predict the measured activation energies of eight whole etches of Si and SiO₂, and missed our mark. Three of those, all by halogens or their atoms, had a stage for which no path to a stable product was found, and the other five were off by 0.8 eV on average (about 80%). These checks, and any counts of repeated searches, are from calculations in our DFT code, another code. The quickest 26 of 28 steps that were searched afresh in both codes had the same sort of outcome, though in one a search found only a part of the path. Their r²SCAN+rVV10 barriers and other energies differed by a mean 0.018 eV (under 2%), and by at most 0.05 eV but for two reaction energies (0.13 and 0.28 eV), whose searches probably found different products. The other 2 weren't compared. RPBE has no dispersion term, so can put a state that dispersion binds, as it does a large adsorbed molecule, far too high. The methods' agreement is therefore also counted without it. A value “on a cluster” is a hybrid's on the slab, corrected to the named method on a cluster that is cut from it, and so isn't independent of that hybrid's."], "members": [{"member": "0, (*Si)₂(*SiH)SiI, bond to *Si (a back bond)", "note": "Its own record lists a doubt.", "r²SCAN+rVV10": -0.18, "HSE06-D3(BJ)": -0.28, "rev-vdW-DF2": -0.21, "RPBE": 0.03, "ωB97M-V on a cluster": -0.21}, {"member": "1, (*Si)₂SiI₂, bond to *Si (a back bond)", "note": "Its own record lists a doubt.", "r²SCAN+rVV10": -0.19, "HSE06-D3(BJ)": -0.29, "rev-vdW-DF2": -0.24, "RPBE": 0.03, "ωB97M-V on a cluster": -0.22}], "agreement": {"margin": 0.03, "all methods but RPBE and ωB97M-V on a cluster": {"on_each_member's_sign": {"agree": 2, "disagree": 0}, "on_each_pair's_order": {"agree": 0, "disagree": 0, "too_close_to_tell": 1}}, "all methods": {"on_each_member's_sign": {"agree": 0, "disagree": 0, "too_close_to_tell": 2}, "on_each_pair's_order": {"agree": 0, "disagree": 0, "too_close_to_tell": 1}}, "HSE06-D3(BJ) against r²SCAN+rVV10": {"on_each_member's_sign": {"agree": 2, "disagree": 0}, "on_each_pair's_order": {"agree": 0, "disagree": 0, "too_close_to_tell": 1}, "mean_difference": -0.1, "mean_absolute_difference_as_percent_of_the_mean_size": 54.1, "mean_absolute_difference_in_changes_between_members_as_percent_of_their_mean_size": null}, "rev-vdW-DF2 against r²SCAN+rVV10": {"on_each_member's_sign": {"agree": 2, "disagree": 0}, "on_each_pair's_order": {"agree": 0, "disagree": 0, "too_close_to_tell": 1}, "mean_difference": -0.04, "mean_absolute_difference_as_percent_of_the_mean_size": 21.6, "mean_absolute_difference_in_changes_between_members_as_percent_of_their_mean_size": null}, "RPBE against r²SCAN+rVV10": {"on_each_member's_sign": {"agree": 0, "disagree": 0, "too_close_to_tell": 2}, "on_each_pair's_order": {"agree": 0, "disagree": 0, "too_close_to_tell": 1}, "mean_difference": 0.215, "mean_absolute_difference_as_percent_of_the_mean_size": 116.2, "mean_absolute_difference_in_changes_between_members_as_percent_of_their_mean_size": null}, "ωB97M-V on a cluster against r²SCAN+rVV10": {"on_each_member's_sign": {"agree": 2, "disagree": 0}, "on_each_pair's_order": {"agree": 0, "disagree": 0, "too_close_to_tell": 1}, "mean_difference": -0.03, "mean_absolute_difference_as_percent_of_the_mean_size": 16.2, "mean_absolute_difference_in_changes_between_members_as_percent_of_their_mean_size": null}}}, {"quantity": "the reaction energy, in eV", "methods_and_checks": [{"for": ["0, (*Si)₂(*SiH)SiI, bond to *Si (a back bond)", "1, (*Si)₂SiI₂, bond to *Si (a back bond)"], "about": "Plane-wave PAW DFT on slabs in VASP 6.6.1, with no zero-point terms. A learned potential proposed the structures, r²SCAN+rVV10 converged them, and any other method is a single point on those. Where 17 saddles from the same search were set against experiments, mostly for small molecules on silicon and metals, r²SCAN+rVV10's energy from the gas was off by 0.38 eV on average (70% of their mean size), and too low in 16. Against seven measured activation energies of eliminations from silanes, halodisilanes and germanes in the gas, r²SCAN+rVV10 with zero-point terms was off by 0.18 eV on average (8%), and missed our mark on the changes between like reactions (0.28 eV off, or about 100% of their mean size). On those molecules ωB97M-V (7%) and CCSD(T) (5%) met our marks. The highest step of one atom's removal didn't predict the measured activation energies of eight whole etches of Si and SiO₂, and missed our mark. Three of those, all by halogens or their atoms, had a stage for which no path to a stable product was found, and the other five were off by 0.8 eV on average (about 80%). These checks, and any counts of repeated searches, are from calculations in our DFT code, another code. The quickest 26 of 28 steps that were searched afresh in both codes had the same sort of outcome, though in one a search found only a part of the path. Their r²SCAN+rVV10 barriers and other energies differed by a mean 0.018 eV (under 2%), and by at most 0.05 eV but for two reaction energies (0.13 and 0.28 eV), whose searches probably found different products. The other 2 weren't compared. RPBE has no dispersion term, so can put a state that dispersion binds, as it does a large adsorbed molecule, far too high. The methods' agreement is therefore also counted without it. A value “on a cluster” is a hybrid's on the slab, corrected to the named method on a cluster that is cut from it, and so isn't independent of that hybrid's."}, {"for": ["0, (*Si)₂(*SiH)SiI, bond to *SiH (a dimer bond)"], "about": "Plane-wave PAW DFT on slabs in VASP 6.6.1, with no zero-point terms. A learned potential proposed the structures, r²SCAN+rVV10 converged them, and any other method is a single point on those. Where 17 saddles from the same search were set against experiments, mostly for small molecules on silicon and metals, r²SCAN+rVV10's energy from the gas was off by 0.38 eV on average (70% of their mean size), and too low in 16. Against seven measured activation energies of eliminations from silanes, halodisilanes and germanes in the gas, r²SCAN+rVV10 with zero-point terms was off by 0.18 eV on average (8%), and missed our mark on the changes between like reactions (0.28 eV off, or about 100% of their mean size). On those molecules ωB97M-V (7%) and CCSD(T) (5%) met our marks. The highest step of one atom's removal didn't predict the measured activation energies of eight whole etches of Si and SiO₂, and missed our mark. Three of those, all by halogens or their atoms, had a stage for which no path to a stable product was found, and the other five were off by 0.8 eV on average (about 80%). These checks, and any counts of repeated searches, are from calculations in our DFT code, another code. The quickest 26 of 28 steps that were searched afresh in both codes had the same sort of outcome, though in one a search found only a part of the path. Their r²SCAN+rVV10 barriers and other energies differed by a mean 0.018 eV (under 2%), and by at most 0.05 eV but for two reaction energies (0.13 and 0.28 eV), whose searches probably found different products. The other 2 weren't compared. RPBE has no dispersion term, so can put a state that dispersion binds, as it does a large adsorbed molecule, far too high. The methods' agreement is therefore also counted without it."}], "members": [{"member": "0, (*Si)₂(*SiH)SiI, bond to *Si (a back bond)", "note": "Its own record lists a doubt.", "r²SCAN+rVV10": 0.12, "HSE06-D3(BJ)": 0.0, "rev-vdW-DF2": 0.05, "RPBE": 0.73, "ωB97M-V on a cluster": 0.0}, {"member": "0, (*Si)₂(*SiH)SiI, bond to *SiH (a dimer bond)", "note": "Its own record lists a doubt.", "r²SCAN+rVV10": -0.15, "HSE06-D3(BJ)": -0.41, "rev-vdW-DF2": -0.21, "RPBE": 0.72}, {"member": "1, (*Si)₂SiI₂, bond to *Si (a back bond)", "note": "Its own record lists a doubt.", "r²SCAN+rVV10": -0.59, "HSE06-D3(BJ)": -0.57, "rev-vdW-DF2": -0.58, "RPBE": -0.14, "ωB97M-V on a cluster": -0.62}], "agreement": {"margin": 0.03, "all methods but RPBE and ωB97M-V on a cluster": {"on_each_member's_sign": {"agree": 2, "disagree": 0, "too_close_to_tell": 1}, "on_each_pair's_order": {"agree": 3, "disagree": 0}}, "all methods": {"on_each_member's_sign": {"agree": 1, "disagree": 1, "too_close_to_tell": 1}, "on_each_pair's_order": {"agree": 2, "disagree": 0, "too_close_to_tell": 1}}, "HSE06-D3(BJ) against r²SCAN+rVV10": {"on_each_member's_sign": {"agree": 2, "disagree": 0, "too_close_to_tell": 1}, "on_each_pair's_order": {"agree": 3, "disagree": 0}, "mean_difference": -0.12, "mean_absolute_difference_as_percent_of_the_mean_size": 46.5, "mean_absolute_difference_in_changes_between_members_as_percent_of_their_mean_size": 39.4}, "rev-vdW-DF2 against r²SCAN+rVV10": {"on_each_member's_sign": {"agree": 3, "disagree": 0}, "on_each_pair's_order": {"agree": 3, "disagree": 0}, "mean_difference": -0.04, "mean_absolute_difference_as_percent_of_the_mean_size": 16.3, "mean_absolute_difference_in_changes_between_members_as_percent_of_their_mean_size": 11.3}, "RPBE against r²SCAN+rVV10": {"on_each_member's_sign": {"agree": 2, "disagree": 1}, "on_each_pair's_order": {"agree": 2, "disagree": 0, "too_close_to_tell": 1}, "mean_difference": 0.643, "mean_absolute_difference_as_percent_of_the_mean_size": 224.4, "mean_absolute_difference_in_changes_between_members_as_percent_of_their_mean_size": 59.2}, "ωB97M-V on a cluster against r²SCAN+rVV10": {"on_each_member's_sign": {"agree": 1, "disagree": 0, "too_close_to_tell": 1}, "on_each_pair's_order": {"agree": 1, "disagree": 0}, "mean_difference": -0.075, "mean_absolute_difference_as_percent_of_the_mean_size": 21.1, "mean_absolute_difference_in_changes_between_members_as_percent_of_their_mean_size": 12.7}}}]}